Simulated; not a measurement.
{"formula": "La2Y2Sn2O", "space_group": "I4/mmm", "property": "surface energy and work function", "of": {"face": "(0 0 1)", "termination": "La, with Sn at 0.81 Å beneath it as cut"}, "method": {"name": "r²SCAN on a slab", "program": "dft", "known_error": "In our r²SCAN tests on four faces of Fe and Ni, work functions were 0.25 to 1.0 eV too low, and Fe's mean surface energy matched measurement; other magnets' are untested."}, "notes": ["The slab was started in the crystal's magnetic order, and no other was tried at the face.", "The surface stress is rough: in our test on one face of a metal, it went from 0.8 to 1.9 N/m with the mesh and the thickness.", "The cut breaks 9.2 La–Sn (3.41 Å) bonds per nm², for the two new faces together.", "The slab is bare and stoichiometric. A learned potential (PET-OMat) chose its cut and starting positions, from which r²SCAN relaxed it. A reconstruction may have been missed, and no other thickness was tried.", "The values leave out spin–orbit coupling.", "The remaining notes are on the crystal's structure and ground state.", "r²SCAN can give a metal moments that are too large, or that the real one lacks, and can choose the wrong order."], "values": {"surface_energy_J_per_m2": 0.69, "work_function_eV": 2.27, "tensile_surface_stress_averaged_over_directions_N_per_m": 0.6, "outer_atoms_move_out_from_slab_middle_A": {"La": -0.17}}, "structure": {"cell": {"a": 4.657, "c": 17.518}, "sites": [["La", "4e", 0, 0, 0.1758], ["Y", "4c", 0, 0.5, 0], ["Sn", "4e", 0, 0, 0.3706], ["O", "2a", 0, 0, 0]], "relaxed_in": "r²SCAN", "starting_structure": "a guess, made by putting other elements into another crystal's structure, and relaxing or resizing it with learned potentials", "slab": {"atoms": 14, "thickness_A": 17.5, "surface_cell": {"a": 4.66, "b": 4.66, "gamma": 90.0}}}, "ground_state": {"method": "r²SCAN", "program": "dft", "energy_above_hull_meV_per_atom": 0, "magnetic_order": "ferromagnetic"}, "run_times": {"this_property": ["The learned potential PET-OMat, first guess at the structure, which DFT may not use (7 atoms): 9 s on 4 vCPUs (Intel Xeon).", "The learned potential PET-OMat, screening and relaxations of candidate slabs, 3 runs (at most 96 atoms): from 41 s (1 face) to 3.4 min (13 faces) on 16 vCPUs (AMD EPYC), summing to 4.9 min.", "r²SCAN relaxation in a fixed cell, 5 runs (spin-polarised, cell with vacuum): from 36 s (14 atoms, 64 k-points, 7 steps) to 4.3 min (21 atoms, 32 k-points, 6 steps) on 16 vCPUs, summing to 15 min.", "r²SCAN single point, 10 runs (spin-polarised): from 18 s (14 atoms, 144 k-points, cell with vacuum) to 7.6 min (21 atoms, 60 k-points, cell with vacuum) on 16 vCPUs, summing to 32 min.", "Together these used 14 vCPU-hours.", "These runs were for 5 cuts of its faces together."]}}